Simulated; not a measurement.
{"conductor": "Mo3Al (A15)", "space_group": "Pm-3n (223)", "shape": "a free-standing wire along [110]", "atoms_in_the_bare_cut's_repeat": "Al2Mo5", "nominal_diameter_nm_at_r²SCAN's_lattice": 0.44, "series": ["The wires of Mo3Al (A15) along [110]"], "about": "The ballistic conductance counts the channels that are open along the current, with the atoms at rest. It's the most that this perfect periodic structure could pass, with ideal contacts, and isn't a resistivity: a real line conducts far less once it's longer than a mean free path, and roughness can scatter its surface's states most.", "method": "Plane-wave PAW DFT in VASP, in r²SCAN, PBEsol and RPBE, at 450 eV, with the datasets Al and Mo_pv, about 11 Å of vacuum and no dipole correction. The structure is r²SCAN's, and in PBEsol and RPBE it's scaled evenly to that method's own bulk volume, without being relaxed again. The self-consistent run, which gives the work function, has a Gaussian smearing of 0.06 eV, and k-points that span 60 Å or more. In its fixed potential we took the bands and their slopes at 36 k-points in r²SCAN, on a mesh that is 4 times as fine near the Fermi level. Our own script then continued each level linearly across its cell of that mesh, found the chemical potential at 300 K, and averaged the number of open channels over the electrons' energies. The bulk's values are calculated likewise, along the same direction. The nominal diameter and cross-section are those of a cylinder that holds the conductor's atoms at the bulk's mean volume for an atom. The excess energy is at 0 K, over as much of the bulk crystal as its atoms make, with the rest as Al metal. That is a lower bound, as the conductor may form a richer compound before it can stand beside that element. 1 fΩ m² is 10⁻¹⁵ Ω m², and one quantum is 77.5 µS.", "structure_found_by": "Of the round cuts of about this diameter through the crystal, we took the one that breaks the fewest bonds for its girth and keeps near the formula, by a count of bonds and not by DFT. It keeps r²SCAN's bulk lattice along its axis, in the shortest repeat. PBEsol relaxed all its atoms, both as cut and from a shaken start with no symmetry. The shaken one ended no lower, to within 4 meV, so r²SCAN then relaxed the other. Longer repeats and other packings weren't searched, so it needn't be the lowest form, and a real wire might reconstruct or break up. r²SCAN's relaxation has 0.1 eV of smearing, and k-points that span 80 Å or more. With those it also tried a start with parallel moments and one with mixed signs. The cell is 0.115 eV lower with moments, so it was relaxed again with them, and the other methods start from those. Each method's final run also started from larger moments, whose state is taken, with no further relaxation, if it's over 3 meV lower. r²SCAN was also searched again with its final run's settings, from parallel and mixed moments, and the lowest settled state is taken if it's over 3 meV lower, in that method alone and with no further relaxation. Another magnetic order may be lower still.", "tests": "Our sums gave free electrons' exact conductance within 1% in one, two and three dimensions, but they can miscount at a node or a small gap, usually upwards, unless the mesh there is very fine. Several metals' bulk conductances are within about 1% of those that a second code, our DFT code, gave by another method, and CoSi's and CuAl2's within 3%. A finer mesh moved most tested bulks' by at most about 1%. In six wires, of Cu, Ru, Mo, NiAl, CoSi and NbAs, a cutoff of 600 eV, 5 Å more vacuum or denser k-points in the self-consistent run moved r²SCAN's conductance by at most 1.3%, its excess energy by 0.2% and its work function by 0.09 eV (2%). Two other settings matter more. ", "lab_check": "The conductance hasn't been checked against measurements. The work functions missed our check, on 24 clean faces of ten elements, in films of 1.5 nm or more, against Derry, Kern and Worth's recommended values (as arXiv:1902.07811 quotes them). On average r²SCAN's were 0.28 eV (5.9%) off, PBEsol's 0.20 eV (4.2%) and RPBE's 0.41 eV (8.7%), mostly too low, where our mark was 5%. Their changes between faces were 38 to 43% off, against a mark of 35%, though about 89% had the right sign.", "doubts": ["Some of these results are doubtful; see the notes after them."], "results": {"r²SCAN": {"ballistic_conductance_along": {"[110]": {"in_quanta_of_2e2_over_h": 0.0228, "per_area_of_the_cross_section_per_fOhm_m2": 0.0116, "the_bulk's_per_fOhm_m2": 0.497, "over_the_bulk's": 0.0234, "quanta_with_the_chemical_potential_shifted_by_eV": {"-0.2": 0.639, "-0.1": 0.264, "+0.1": 0.355, "+0.2": 0.951}, "conductivity_over_the_bulk's_if_all_states_had_one_lifetime": 0.0047}}, "gap_eV": 0.21, "density_of_states_at_the_chemical_potential_per_eV_and_atom_of_the_conductor": 0.0487, "the_bulk's_density_of_states": 0.425, "work_function_eV": 3.79, "excess_energy_eV_per_atom": 2.48, "excess_energy_per_nominal_surface_J_m2": 2.88, "moments_in_the_atoms'_spheres_muB": {"least": -1.23, "most": 1.15, "sum": 0.17}}, "PBEsol": {"lengths_scaled_by": 0.9939, "ballistic_conductance_along": {"[110]": {"in_quanta_of_2e2_over_h": 0.52, "per_area_of_the_cross_section_per_fOhm_m2": 0.269, "the_bulk's_per_fOhm_m2": 0.485, "over_the_bulk's": 0.554, "quanta_with_the_chemical_potential_shifted_by_eV": {"-0.2": 0.794, "-0.1": 1.28, "+0.1": 0.937, "+0.2": 0.998}, "percent_in_the_up_spin": 17, "conductivity_over_the_bulk's_if_all_states_had_one_lifetime": 0.215}}, "density_of_states_at_the_chemical_potential_per_eV_and_atom_of_the_conductor": 0.773, "the_bulk's_density_of_states": 0.406, "work_function_eV": 3.88, "excess_energy_eV_per_atom": 2.601, "excess_energy_per_nominal_surface_J_m2": 3.06, "moments_in_the_atoms'_spheres_muB": {"least": -0.41, "most": 0.41, "sum": 0.05}}, "RPBE": {"lengths_scaled_by": 1.0081, "ballistic_conductance_along": {"[110]": {"in_quanta_of_2e2_over_h": 0.19, "per_area_of_the_cross_section_per_fOhm_m2": 0.0953, "the_bulk's_per_fOhm_m2": 0.489, "over_the_bulk's": 0.195, "quanta_with_the_chemical_potential_shifted_by_eV": {"-0.2": 1.27, "-0.1": 0.53, "+0.1": 0.858, "+0.2": 1.05}, "percent_in_the_up_spin": 22, "conductivity_over_the_bulk's_if_all_states_had_one_lifetime": 0.0654}}, "gap_eV": 0.09, "density_of_states_at_the_chemical_potential_per_eV_and_atom_of_the_conductor": 0.435, "the_bulk's_density_of_states": 0.461, "work_function_eV": 3.68, "excess_energy_eV_per_atom": 2.178, "excess_energy_per_nominal_surface_J_m2": 2.49, "moments_in_the_atoms'_spheres_muB": {"least": -0.84, "most": 0.65, "sum": 0.09}}, "PBEsol+SOC": {"no_result": "It's magnetic in PBEsol, and we added spin–orbit coupling only where there are no moments."}}, "agreement_on_the_conductance_per_area": {"[110]": {"range_across_methods_as_percent_of_their_mean": 205, "it_is": "below the bulk's in every method"}}, "inside_the_wire": {"about": "In r²SCAN.", "a_bond_joins_atoms_of_the_ideal_cut_within_A": 3.32, "percent_of_the_bulk's_bonds_lost": 62, "mean_change_in_a_bond's_length_percent": -4.5, "widest_distance_across_between_nuclei_A": 3.7, "percent_of_atoms_that_lost_a_bond": 100}, "structure_in_r²SCAN": {"repeat_A": [[7.0005, 0.0, 0.0]], "currents'_directions": {"[110]": [1.0, 0.0, 0.0]}, "atoms_A": [["Mo", 2.386, 3.537, 7.183], ["Al", 0.106, 2.394, 6.417], ["Mo", 5.171, 4.13, 5.572], ["Mo", 5.37, 4.171, 7.79], ["Mo", 0.831, 4.916, 6.497], ["Mo", 4.535, 2.152, 6.761], ["Al", 3.479, 5.825, 6.762]], "their_moments_muB": [-1.23, -0.02, -0.21, -0.3, 1.16, 0.81, -0.02]}, "notes_on_the_results": {"doubts": ["It has moments in r²SCAN, unlike the bulk in these runs. r²SCAN tends to overestimate a metal's moments, so they may be too large or spurious.", "The methods differ by over half on the largest moment, which is part of their spread.", "In r²SCAN and RPBE it has a gap, so only thermal carriers conduct, and their number is very unsure, as these functionals usually underestimate gaps. The work function is then counted from within that gap.", "In PBEsol the conductance changes by over half within 0.1 eV of the chemical potential, so a small error in the levels would move it much."]}, "run_times": ["r²SCAN relaxation of a bulk crystal, in VASP, 4 runs (1 to 8 atoms): 12 to 125 s each on 16 vCPUs (AMD EPYC).", "r²SCAN bands of a bulk crystal, in VASP (8 atoms): 304 s on 32 vCPUs (AMD EPYC).", "PBEsol relaxation of a bulk crystal, in VASP, 4 runs (1 to 8 atoms): 6 to 59 s each on 16 vCPUs (AMD EPYC, Intel Xeon).", "PBEsol bands of a bulk crystal, in VASP (8 atoms): 100 s on 32 vCPUs (AMD EPYC).", "RPBE relaxation of a bulk crystal, in VASP, 4 runs (1 to 8 atoms): 6 to 46 s each on 16 vCPUs (AMD EPYC, Intel Xeon).", "RPBE bands of a bulk crystal, in VASP (8 atoms): 127 s on 32 vCPUs (Intel Xeon).", "PBEsol bands with spin–orbit coupling of a bulk crystal, in VASP (8 atoms): 457 s on 32 vCPUs (Intel Xeon).", "PBEsol relaxation of a wire, in VASP, 2 runs (7 atoms): 173 to 190 s each on 16 vCPUs (AMD EPYC).", "r²SCAN relaxation of a wire, in VASP, 2 runs (7 atoms): 310 to 566 s each on 16 vCPUs (Intel Xeon).", "r²SCAN single point of a wire, in VASP, 5 runs (7 atoms): 192 to 6,009 s each on 16 vCPUs (AMD EPYC).", "r²SCAN relaxation of a wire, in VASP, which ended unfinished, 7 runs (7 atoms): 449 to 1,239 s each on 16 vCPUs (AMD EPYC).", "r²SCAN bands of a wire, in VASP (7 atoms): 884 s on 16 vCPUs (AMD EPYC).", "r²SCAN single point of a bulk crystal, in VASP, 2 runs (1 to 8 atoms): 20 to 329 s each on 16 vCPUs (AMD EPYC, Intel Xeon).", "PBEsol bands of a wire, in VASP (7 atoms): 493 s on 16 vCPUs (AMD EPYC).", "PBEsol single point of a wire, in VASP (7 atoms): 106 s on 16 vCPUs (AMD EPYC).", "PBEsol single point of a bulk crystal, in VASP, 2 runs (1 to 8 atoms): 5 to 147 s each on 16 vCPUs (AMD EPYC).", "RPBE bands of a wire, in VASP (7 atoms): 389 s on 16 vCPUs (AMD EPYC).", "RPBE single point of a wire, in VASP (7 atoms): 122 s on 16 vCPUs (AMD EPYC).", "RPBE single point of a bulk crystal, in VASP, 2 runs (1 to 8 atoms): 37 to 283 s each on 16 vCPUs (AMD EPYC)."]}